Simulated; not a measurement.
{"series": "Ions by the loss of F from RuF2X, in the gas", "what_changes": "the ligand X", "about": "These values are gathered from the members' own records, and the series may have further members that aren't given here. A pair of members is compared in the methods that have both. The methods disagree on it if two put it in opposite orders, each by more than any stated margin, and it's otherwise too close to tell if one is within that margin. Signs are counted likewise. A percentage is null where the mean size is within the margin. Agreement between methods doesn't show that they're right.", "quantities": [{"quantity": "the threshold at 0 K of dissociative attachment, with the electron on what is lost, in eV", "methods_and_checks": ["A threshold is the least energy that an electron has to bring for the parts at rest, with no barrier or resonance calculated, and a negative one means that the step gives out energy. Single points in PySCF, in a triple-zeta basis with diffuse functions (quadruple zeta for CCSD(T)), on ωB97X-D3(BJ) structures, with a shared spin–orbit shift and, unless the value is vertical, zero-point energy. A member may never have been made. Each ion has the lowest form that any start reached. Other isomers weren't searched for, and may lie lower. Thresholds of attachment aren't checked against measurements."], "members": [{"member": "e⁻ + RuHF2 → RuHF + F⁻ (X = H)", "note": "The triplet of RuHF lies too close to its quintet to be sure of its spin.", "ωB97M-V": 1.46, "PBE0-D3(BJ)": 1.53, "r²SCAN-D4": 1.77, "B2GP-PLYP-D3(BJ)": 1.42, "CCSD(T)": 1.44}, {"member": "e⁻ + RuMeF2 → RuMeF + F⁻ (X = Me)", "ωB97M-V": 1.34, "PBE0-D3(BJ)": 1.42, "r²SCAN-D4": 1.66, "B2GP-PLYP-D3(BJ)": 1.32, "CCSD(T)": 1.34}, {"member": "e⁻ + RuF3 → RuF2 + F⁻ (X = F)", "ωB97M-V": -0.14, "PBE0-D3(BJ)": -0.05, "r²SCAN-D4": 0.2, "B2GP-PLYP-D3(BJ)": -0.25, "CCSD(T)": -0.24}, {"member": "e⁻ + RuF2Cl → RuFCl + F⁻ (X = Cl)", "ωB97M-V": 0.02, "PBE0-D3(BJ)": 0.14, "r²SCAN-D4": 0.41, "B2GP-PLYP-D3(BJ)": -0.02, "CCSD(T)": -0.02}, {"member": "e⁻ + RuF2(NH2) → RuF(NH2) + F⁻ (X = NH2, amido)", "note": "The methods disagree on the spin of RuF2(NH2): the quartet is lower in PBE0-D3(BJ) and r²SCAN-D4, by up to 0.06 eV. The relaxed RuF2(NH2) is taken as the doublet in every method.", "ωB97M-V": 0.65, "PBE0-D3(BJ)": 0.63, "r²SCAN-D4": 0.84, "B2GP-PLYP-D3(BJ)": 0.57, "CCSD(T)": 0.55}, {"member": "e⁻ + RuF2(OH) → RuF(OH) + F⁻ (X = OH, hydroxo)", "ωB97M-V": 0.18, "PBE0-D3(BJ)": 0.28, "r²SCAN-D4": 0.56, "B2GP-PLYP-D3(BJ)": 0.11, "CCSD(T)": 0.14}], "agreement": {"margin": 0.05, "all methods": {"on_each_member's_sign": {"agree": 4, "disagree": 1, "too_close_to_tell": 1}, "on_each_pair's_order": {"agree": 15, "disagree": 0}}, "PBE0-D3(BJ) against ωB97M-V": {"on_each_member's_sign": {"agree": 4, "disagree": 0, "too_close_to_tell": 2}, "on_each_pair's_order": {"agree": 15, "disagree": 0}, "mean_difference": 0.0733, "mean_absolute_difference_as_percent_of_the_mean_size": 12.7, "mean_absolute_difference_in_changes_between_members_as_percent_of_their_mean_size": 6.4}, "r²SCAN-D4 against ωB97M-V": {"on_each_member's_sign": {"agree": 4, "disagree": 1, "too_close_to_tell": 1}, "on_each_pair's_order": {"agree": 15, "disagree": 0}, "mean_difference": 0.322, "mean_absolute_difference_as_percent_of_the_mean_size": 50.9, "mean_absolute_difference_in_changes_between_members_as_percent_of_their_mean_size": 9.9}, "B2GP-PLYP-D3(BJ) against ωB97M-V": {"on_each_member's_sign": {"agree": 5, "disagree": 0, "too_close_to_tell": 1}, "on_each_pair's_order": {"agree": 15, "disagree": 0}, "mean_difference": -0.06, "mean_absolute_difference_as_percent_of_the_mean_size": 9.5, "mean_absolute_difference_in_changes_between_members_as_percent_of_their_mean_size": 4.8}, "CCSD(T) against ωB97M-V": {"on_each_member's_sign": {"agree": 5, "disagree": 0, "too_close_to_tell": 1}, "on_each_pair's_order": {"agree": 15, "disagree": 0}, "mean_difference": -0.05, "mean_absolute_difference_as_percent_of_the_mean_size": 7.9, "mean_absolute_difference_in_changes_between_members_as_percent_of_their_mean_size": 6.0}}}, {"quantity": "the threshold at 0 K of dissociative ionisation, in eV", "methods_and_checks": ["A threshold is the least energy that an electron has to bring for the parts at rest, with no barrier or resonance calculated, and a negative one means that the step gives out energy. Single points in PySCF, in a triple-zeta basis with diffuse functions (quadruple zeta for CCSD(T)), on ωB97X-D3(BJ) structures, with a shared spin–orbit shift and, unless the value is vertical, zero-point energy. A member may never have been made. Each ion has the lowest form that any start reached. Other isomers weren't searched for, and may lie lower. The check that follows covers only the members that are marked as within it. On 16 measured thresholds of dissociative ionisation (of halomethanes, three hydrides and three carbonyls), ωB97M-V is off by a mean of 0.25 eV (2.1%), which passes the limit of 3% that was set beforehand, as do its trends."], "members": [{"member": "e⁻ + RuHF2 → RuHF⁺ + F + 2 e⁻ (X = H)", "ωB97M-V": 13.69, "PBE0-D3(BJ)": 13.66, "r²SCAN-D4": 13.88, "B2GP-PLYP-D3(BJ)": 13.72, "CCSD(T)": 13.77}, {"member": "e⁻ + RuMeF2 → RuMeF⁺ + F + 2 e⁻ (X = Me)", "ωB97M-V": 13.09, "PBE0-D3(BJ)": 13.03, "r²SCAN-D4": 13.2, "B2GP-PLYP-D3(BJ)": 13.17, "CCSD(T)": 13.22}, {"member": "e⁻ + RuF3 → RuF2⁺ + F + 2 e⁻ (X = F)", "ωB97M-V": 13.48, "PBE0-D3(BJ)": 13.48, "r²SCAN-D4": 13.7, "B2GP-PLYP-D3(BJ)": 13.51, "CCSD(T)": 13.6}, {"member": "e⁻ + RuF2Cl → RuFCl⁺ + F + 2 e⁻ (X = Cl)", "ωB97M-V": 13.46, "PBE0-D3(BJ)": 13.38, "r²SCAN-D4": 13.49, "B2GP-PLYP-D3(BJ)": 13.39, "CCSD(T)": 13.48}, {"member": "e⁻ + RuF2(NH2) → RuF(NH2)⁺ + F + 2 e⁻ (X = NH2, amido)", "note": "The methods disagree on the spin of RuF2(NH2): the quartet is lower in PBE0-D3(BJ) and r²SCAN-D4, by up to 0.06 eV. The relaxed RuF2(NH2) is taken as the doublet in every method. In the reference determinant of B2GP-PLYP-D3(BJ), RuF(NH2)⁺ is a mixture of spins (⟨S²⟩ is 4.07, against 3.75 for a pure quartet), which makes B2GP-PLYP-D3(BJ) less sure.", "ωB97M-V": 12.69, "PBE0-D3(BJ)": 12.48, "r²SCAN-D4": 12.58, "B2GP-PLYP-D3(BJ)": 12.8, "CCSD(T)": 12.58}, {"member": "e⁻ + RuF2(OH) → RuF(OH)⁺ + F + 2 e⁻ (X = OH, hydroxo)", "note": "The doublet of RuF(OH)⁺ lies too close to its quartet to be sure of its spin.", "ωB97M-V": 12.98, "PBE0-D3(BJ)": 12.92, "r²SCAN-D4": 13.08, "B2GP-PLYP-D3(BJ)": 12.94, "CCSD(T)": 13.05}], "agreement": {"margin": 0.05, "all methods": {"on_each_member's_sign": {"agree": 6, "disagree": 0}, "on_each_pair's_order": {"agree": 14, "disagree": 0, "too_close_to_tell": 1}}, "PBE0-D3(BJ) against ωB97M-V": {"on_each_member's_sign": {"agree": 6, "disagree": 0}, "on_each_pair's_order": {"agree": 14, "disagree": 0, "too_close_to_tell": 1}, "mean_difference": -0.0733, "mean_absolute_difference_as_percent_of_the_mean_size": 0.6, "mean_absolute_difference_in_changes_between_members_as_percent_of_their_mean_size": 17.5}, "r²SCAN-D4 against ωB97M-V": {"on_each_member's_sign": {"agree": 6, "disagree": 0}, "on_each_pair's_order": {"agree": 14, "disagree": 0, "too_close_to_tell": 1}, "mean_difference": 0.09, "mean_absolute_difference_as_percent_of_the_mean_size": 1.0, "mean_absolute_difference_in_changes_between_members_as_percent_of_their_mean_size": 31.1}, "B2GP-PLYP-D3(BJ) against ωB97M-V": {"on_each_member's_sign": {"agree": 6, "disagree": 0}, "on_each_pair's_order": {"agree": 14, "disagree": 0, "too_close_to_tell": 1}, "mean_difference": 0.0233, "mean_absolute_difference_as_percent_of_the_mean_size": 0.5, "mean_absolute_difference_in_changes_between_members_as_percent_of_their_mean_size": 18.3}, "CCSD(T) against ωB97M-V": {"on_each_member's_sign": {"agree": 6, "disagree": 0}, "on_each_pair's_order": {"agree": 14, "disagree": 0, "too_close_to_tell": 1}, "mean_difference": 0.0517, "mean_absolute_difference_as_percent_of_the_mean_size": 0.7, "mean_absolute_difference_in_changes_between_members_as_percent_of_their_mean_size": 22.0}}}, {"quantity": "the threshold at 0 K of dissociative attachment, with the electron on what remains, in eV", "methods_and_checks": ["A threshold is the least energy that an electron has to bring for the parts at rest, with no barrier or resonance calculated, and a negative one means that the step gives out energy. Single points in PySCF, in a triple-zeta basis with diffuse functions (quadruple zeta for CCSD(T)), on ωB97X-D3(BJ) structures, with a shared spin–orbit shift and, unless the value is vertical, zero-point energy. A member may never have been made. Each ion has the lowest form that any start reached. Other isomers weren't searched for, and may lie lower. Thresholds of attachment aren't checked against measurements."], "members": [{"member": "e⁻ + RuHF2 → RuHF⁻ + F (X = H)", "ωB97M-V": 2.83, "PBE0-D3(BJ)": 3.0, "r²SCAN-D4": 3.28, "B2GP-PLYP-D3(BJ)": 2.85, "CCSD(T)": 2.88}, {"member": "e⁻ + RuMeF2 → RuMeF⁻ + F (X = Me)", "note": "RuMeF⁻ keeps 1 imaginary mode, of up to 73i cm⁻¹, which pushing the atoms that way didn't remove.", "ωB97M-V": 2.82, "PBE0-D3(BJ)": 3.0, "r²SCAN-D4": 3.28, "B2GP-PLYP-D3(BJ)": 2.84, "CCSD(T)": 2.84}, {"member": "e⁻ + RuF3 → RuF2⁻ + F (X = F)", "ωB97M-V": 1.18, "PBE0-D3(BJ)": 1.34, "r²SCAN-D4": 1.61, "B2GP-PLYP-D3(BJ)": 1.11, "CCSD(T)": 1.1}, {"member": "e⁻ + RuF2Cl → RuFCl⁻ + F (X = Cl)", "ωB97M-V": 0.99, "PBE0-D3(BJ)": 1.23, "r²SCAN-D4": 1.53, "B2GP-PLYP-D3(BJ)": 1.0, "CCSD(T)": 1.0}, {"member": "e⁻ + RuF2(NH2) → RuF(NH2)⁻ + F (X = NH2, amido)", "note": "The methods disagree on the spin of RuF2(NH2): the quartet is lower in PBE0-D3(BJ) and r²SCAN-D4, by up to 0.06 eV. The relaxed RuF2(NH2) is taken as the doublet in every method.", "ωB97M-V": 2.37, "PBE0-D3(BJ)": 2.44, "r²SCAN-D4": 2.65, "B2GP-PLYP-D3(BJ)": 2.31, "CCSD(T)": 2.25}, {"member": "e⁻ + RuF2(OH) → RuF(OH)⁻ + F (X = OH, hydroxo)", "note": "In r²SCAN-D4, RuF(OH)⁻ slid away from the electronic state that it started in.", "ωB97M-V": 1.74, "PBE0-D3(BJ)": 1.91, "r²SCAN-D4": 2.18, "B2GP-PLYP-D3(BJ)": 1.69, "CCSD(T)": 1.67}], "agreement": {"margin": 0.05, "all methods": {"on_each_member's_sign": {"agree": 6, "disagree": 0}, "on_each_pair's_order": {"agree": 14, "disagree": 0, "too_close_to_tell": 1}}, "PBE0-D3(BJ) against ωB97M-V": {"on_each_member's_sign": {"agree": 6, "disagree": 0}, "on_each_pair's_order": {"agree": 14, "disagree": 0, "too_close_to_tell": 1}, "mean_difference": 0.165, "mean_absolute_difference_as_percent_of_the_mean_size": 8.3, "mean_absolute_difference_in_changes_between_members_as_percent_of_their_mean_size": 6.2}, "r²SCAN-D4 against ωB97M-V": {"on_each_member's_sign": {"agree": 6, "disagree": 0}, "on_each_pair's_order": {"agree": 14, "disagree": 0, "too_close_to_tell": 1}, "mean_difference": 0.433, "mean_absolute_difference_as_percent_of_the_mean_size": 21.8, "mean_absolute_difference_in_changes_between_members_as_percent_of_their_mean_size": 9.5}, "B2GP-PLYP-D3(BJ) against ωB97M-V": {"on_each_member's_sign": {"agree": 6, "disagree": 0}, "on_each_pair's_order": {"agree": 14, "disagree": 0, "too_close_to_tell": 1}, "mean_difference": -0.0217, "mean_absolute_difference_as_percent_of_the_mean_size": 1.9, "mean_absolute_difference_in_changes_between_members_as_percent_of_their_mean_size": 5.1}, "CCSD(T) against ωB97M-V": {"on_each_member's_sign": {"agree": 6, "disagree": 0}, "on_each_pair's_order": {"agree": 14, "disagree": 0, "too_close_to_tell": 1}, "mean_difference": -0.0317, "mean_absolute_difference_as_percent_of_the_mean_size": 2.9, "mean_absolute_difference_in_changes_between_members_as_percent_of_their_mean_size": 8.3}}}]}